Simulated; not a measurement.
{"formula": "Cs2SrU3S8", "space_group": "R3m", "property": "magnetic ordering temperature, exchange couplings and magnons", "method": {"name": "r²SCAN+rVV10 fit to collinear orders' energies, with a classical Monte Carlo", "program": "The DFT code and UppASD 6.0.2", "known_error": "Our tests had too few crystals with such spins to give its error."}, "notes": ["These values belong to the calculated collinear order, which may well not be the real one, and another order would have others.", "The couplings are from the energies of collinear orders, with the relaxed crystal held. 12 runs were made, in cells of up to 28 atoms. The k-meshes have 18 to 50 points.", "The Curie–Weiss temperature is much rougher than an ordering temperature, and can have the wrong sign where couplings compete.", "With the same couplings, quantum spins S would have mean-field and Curie–Weiss temperatures (S + 1)/S times as large as these classical ones.", "The remaining notes are on the crystal's structure and ground state.", "A partly filled 5f shell has several states in r²SCAN, and a calculation can end in one that is up to 0.1 eV per atom above the lowest, with another gap and another ranking of the magnetic orders.", "The ground state's moments on uranium are the spins alone, without the orbital moments that spin–orbit coupling brings. The real moments on uranium, and their order, may be quite different, or they may vanish.", "r²SCAN puts the filled 5f levels of uranium too high and the empty ones too low, so the real gap may be much wider than r²SCAN's.", "r²SCAN+rVV10 can choose the wrong magnetic order, or give one to a crystal that really has none."], "caution": "Some of these results are doubtful; see the notes after them.", "structure": {"cell": {"a": 8.232, "c": 25.338}, "sites": [["Cs", "3a", 0, 0, 0], ["Cs", "3a", 0, 0, 0.3476], ["Sr", "3a", 0, 0, 0.5092], ["U", "9b", 0.165, 0.835, 0.831], ["S", "3a", 0, 0, 0.2172], ["S", "3a", 0, 0, 0.7754], ["S", "9b", 0.1585, 0.8415, 0.1095], ["S", "9b", 0.1841, 0.8159, 0.5565]], "relaxed_in": "r²SCAN+rVV10", "starting_structure": "a calculated one from the Alexandria database"}, "values": {"curie_temperature_K": null}, "ground_state": {"method": "r²SCAN+rVV10", "program": "dft", "energy_above_hull_meV_per_atom": 42, "magnetic_order": "ferromagnetic", "kind_of_order_is_decided_in_this_method": false}, "notes_on_the_results": {"notes": ["Because of the f moments of U, none of the figures below is given as a value.", "They are fitted to E = −Σ J e·e over pairs of unit vectors, so a positive J favours parallel spins. There are 6 couplings, out to 8.8 Å, which take in those of longer bonds. Of the couplings, 4 are too small to tell from none, and taken as none. The fit misses the energies by 1.4 meV per spin, where those energies span 63 meV per spin. So large a misfit could hide weak couplings that matter, so the results are rough. The spins are U 2.0 μB, by the orders' net moments. Spin–orbit coupling is left out, and the functional describes the f moments of U badly, so what follows may be far from the truth.", "The chief couplings in meV, each with the first atom's number of such neighbours: U–U +22.3 (2 at 4.07 Å), +22.1 (2 at 4.16 Å).", "All of one atom's couplings add up to: U +88.8 meV.", "In the model this order is stable against every small turn, so no spiral, canting or other order lies lower.", "In a classical Monte Carlo (UppASD) it orders at 133 K, against 344 K in mean field. In one direction its order has next to no stiffness, since its layers or chains are hardly coupled or since couplings cancel, and a lone layer or chain of such spins never quite orders. So the Monte Carlo's figure is only an estimate: the temperature at which the order spreads across the finite sample that was simulated, or across one of its layers. Whether and where the real crystal orders would depend on its anisotropy and on quantum fluctuations, which are left out. The Curie–Weiss temperature is +344 K for these classical spins.", "Magnons, by UppASD's linear spin-wave theory without anisotropy: their band is 133 meV wide, and some spins twist almost freely, at least in one direction, so no stiffness is given for the long waves.", "The remaining notes are on the crystal's structure and ground state.", "The magnetic order is undecided, since the lowest states are too close to rank with confidence."]}, "run_times": {"this_property": ["r²SCAN+rVV10 single point, 11 runs (spin-polarised): from 25 s (28 atoms, 25 k-points) to 3.2 min (28 atoms, 18 k-points) on 16 vCPUs (Intel Xeon), summing to 15 min.", "r²SCAN+rVV10 single point (14 atoms, 50 k-points, spin-polarised): 61 s on 4 vCPUs (Intel Xeon).", "UppASD, classical Heisenberg Monte Carlo temperature scan with the model's ground state and spin waves (3 spins and 6 couplings per cell, supercells of some thousands of spins): 34 s on 16 vCPUs (AMD EPYC).", "Together these used 4.2 vCPU-hours."]}}